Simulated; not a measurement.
{"formula": "Sb2Se3", "space_group": "R-3m", "property": "infrared spectrum", "method": {"name": "r²SCAN+rVV10, from the harmonic vibrations at Γ and the Born charges, with the response to a field in r²SCAN", "program": "dft", "known_error": "In our tests of r²SCAN on 200 measured infrared and Raman lines of 41 crystals, half of the frequencies were within 1.6% and nine in ten within 7%, soft ones worst, but no intensity was compared with a measurement."}, "notes": ["By symmetry, the optical modes are 2A1g + 2Eg, seen in Raman spectra alone; and 2A2u + 2Eu, seen in infrared spectra alone.", "The lines are at their harmonic, transverse frequencies. Stability away from Γ wasn't calculated. Intensities are areas, averaged over directions and for a mole of the formula as it's written. A relative one has the largest as 100, and is null where symmetry forbids the line. Brackets give the direction of the field that is absorbed. Only the main shares of the kinetic energy are given. A line with no motion named may still stretch bonds.", "The remaining notes are on the crystal's structure and ground state.", "With spin–orbit coupling a gap in r²SCAN+rVV10 is usually too narrow, so it needn't be nearer the real one than the gap without."], "caution": "Some of these results are doubtful; see the notes after them.", "values": {"infrared_active_lines": 4, "strongest_line_cm-1": null}, "structure": {"cell": {"a": 4.03, "c": 28.992}, "sites": [["Sb", "6c", 0, 0, 0.3981], ["Se", "3a", 0, 0, 0], ["Se", "6c", 0, 0, 0.2153]], "relaxed_in": "r²SCAN+rVV10", "starting_structure": "a calculated one from the Open Quantum Materials Database"}, "ground_state": {"method": "r²SCAN+rVV10", "program": "dft", "energy_above_hull_meV_per_atom": 17, "magnetic_order": "none"}, "notes_on_the_results": {"notes": ["In r²SCAN+rVV10 the least direct gap is only 0.15 eV, which is too small for us to rely on the response to a field. So the spectrum's numbers are only as calculated, and none but the number of lines counts as a value.", "The Born charges, as means over directions and each element's atoms, are 5.82 for Sb and −3.88 for Se.", "Spin–orbit coupling closes the gap in r²SCAN+rVV10, so these values, which leave it out, may be far off.", "The remaining notes are on the crystal's structure and ground state.", "The crystal lies 17 meV per atom above another structure of this formula, a measured one (COD 1537807) in space group Pnma, whose strongest bonds, judged by their lengths, form chains.", "In r²SCAN+rVV10, a gap as narrow as this crystal's is often half the real one, or less."]}, "run_times": {"this_property": ["r²SCAN+rVV10 finite-difference Γ-point phonons with their ground state (5 atoms, 392 k-points): 16 s on 16 vCPUs (AMD EPYC).", "r²SCAN DFPT permittivity and Born charges with their ground state (5 atoms, 392 k-points, 392-point k-mesh for the density and further k-points of its own for the field's response): 37 s on 16 vCPUs (AMD EPYC).", "Together these used 14 vCPU-minutes."]}}